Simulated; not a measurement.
{"formula": "Sr3Ag2Sn3", "space_group": "Cmcm", "property": "relaxed structure and formation energy", "method": {"name": "r²SCAN", "program": "dft", "known_error": "On alloys and other crystals with few anions or none in our tests, it missed measured formation enthalpies by 0.05 eV per atom and volumes by 1.5% on average. Its competing phases and elements may have used any of our builds. Put on one zero, their energies agreed within 0.13 meV per atom in nine of ten, but about one magnetic run in fifty ended in another state."}, "notes": ["A learned potential took the relaxation's first steps, and DFT finished it. No distortion of lower symmetry was looked for, except any that an order of spins or orbitals brings, so the crystal may be unstable against one.", "The values with spin–orbit coupling rest on a further run, with no atom moved. All the others leave it out.", "The hull is built from a list of measured and predicted phases of these elements, in the same method. Most of those were relaxed by a learned potential and then loosely by DFT, which in a few left the potential's cell as it was.", "In our tests the cohesive energies of 22 transition metals missed by 0.4 eV per atom on average, and a compound carries its elements' errors in proportion.", "The states at the Fermi level are averaged over about 0.1 eV.", "A label such as Sr1 counts that element's sites, in the structure's order.", "The formation energy is relative to fcc Sr (ferromagnetic in r²SCAN, unlike the real metal; the moments lower that metal by about 8 meV per Sr atom), fcc Ag and grey Sn.", "Our list of phases has no other structure of this formula, so none was compared.", "r²SCAN puts grey tin, the reference for Sn, about 0.1 eV per atom too far below white tin, the metal (against the real difference in Mehl et al., arXiv:2010.07168). So a metal's formation energy can be about 0.1 eV too high for each Sn atom, as our fit to measured intermetallics also finds, with a wide scatter. That changes its energy above the hull only where elemental Sn is a competing phase."], "values": {"formation_energy_eV_per_atom": -0.599, "energy_above_hull_meV_per_atom": 33, "cohesive_energy_eV_per_atom": 3.21, "band_gap_eV": 0.0, "states_at_fermi_level_per_eV_per_atom": 0.44, "unenhanced_sommerfeld_coefficient_mJ_per_K2_per_mol_of_atoms": 1.04, "density_g_per_cm3": 5.93, "volume_Å3_per_atom": 29.21, "magnetic_order": "none", "formation_energy_with_spin_orbit_eV_per_atom": -0.601, "band_gap_with_spin_orbit_eV": 0.0, "states_at_fermi_level_with_spin_orbit_per_eV_per_atom": 0.44, "dimensions_of_bonding": 3, "is_polar": false, "nearest_neighbours_Å": {"Ag–Sn": 2.83, "Sr–Ag": 3.4, "Sr–Sn": 3.41}, "neighbours": {"Sr1": "5 Sn (2 at 3.41, 1 at 3.45 and 2 at 3.48 Å), 4 Ag at 3.58 Å and 6 Sr (2 at 3.98 and 4 at 4.25 Å)", "Sr2": "4 Ag (2 at 3.40, 1 at 3.48 and 1 at 3.64 Å), 7 Sn at 3.44 to 3.65 Å and 4 Sr (1 at 3.98, 1 at 4.24 and 2 at 4.25 Å)", "Ag": "4 Sn (2 at 2.83, 1 at 2.89 and 1 at 3.14 Å) and 6 Sr at 3.40 to 3.64 Å", "Sn1": "2 Ag at 2.89 Å (117° apart) and 7 Sr (2 at 3.41, 1 at 3.45 and 4 at 3.47 Å)", "Sn2": "3 Ag (2 at 2.83 and 1 at 3.14 Å), 1 Sn at 2.93 Å and 6 Sr at 3.44 to 3.65 Å"}, "lowest_mixture_of_other_formulas": [{"formula": "SrAgSn", "space_group": "Imm2", "share_of_atoms": 0.75, "formation_energy_eV_per_atom": -0.578, "structure_is_by_analogy": true}, {"formula": "SrSn", "space_group": "Cmcm", "share_of_atoms": 0.25, "formation_energy_eV_per_atom": -0.795, "structure_is_from": "the Materials Project"}], "energy_above_that_mixture_meV_per_atom": 33}, "structure": {"cell": {"a": 4.878, "b": 11.676, "c": 16.411}, "sites": [["Sr", "4c", 0, 0.1255, 0.25], ["Sr", "8f", 0, 0.4028, 0.109], ["Ag", "8f", 0, 0.2991, 0.5999], ["Sn", "4c", 0, 0.8298, 0.25], ["Sn", "8f", 0, 0.1133, 0.0381]], "relaxed_in": "r²SCAN", "before_relaxation": {"source": "a calculated one from the Alexandria database", "space_group": "Cmcm", "cell": {"a": 4.909, "b": 11.733, "c": 16.462}, "sites": [["Sr", "4c", 0, 0.1291, 0.25], ["Sr", "8f", 0, 0.4059, 0.1098], ["Ag", "8f", 0, 0.2969, 0.6003], ["Sn", "4c", 0, 0.8345, 0.25], ["Sn", "8f", 0, 0.1148, 0.0375]]}}, "notes_on_the_results": {"notes": ["The relaxed crystal is itself among the listed phases, one from Alexandria.", "No moments survive from a start with parallel spins."]}, "run_times": {"relaxation_and_ground_state": ["The learned potential PET-MAD, first guess at the structure, which DFT may not use (16 atoms): 17 s on 4 vCPUs (AMD EPYC).", "r²SCAN single point, 2 runs (16 atoms): 23 s (96 k-points, light settings) and 24 s (24 k-points, spin-polarised) on 4 vCPUs (AMD EPYC).", "r²SCAN single point, 2 runs (16 atoms): 16 s (96 k-points, spin-polarised, light settings) and 17 s (240 k-points) on 16 vCPUs (AMD EPYC).", "r²SCAN relaxation (16 atoms, 96 k-points, 5 steps): 21 s on 16 vCPUs (AMD EPYC).", "r²SCAN single point with band energies (16 atoms, 120 k-points, bands at 112 k-points): 27 s on 16 vCPUs (AMD EPYC).", "r²SCAN single point with density of states (16 atoms, 54 k-points, 432-point k-mesh for the density of states): 28 s on 16 vCPUs (AMD EPYC).", "r²SCAN+SOC single point with density of states (16 atoms, 54 k-points, 432-point k-mesh for the density of states): 78 s on 16 vCPUs (AMD EPYC).", "Together these used 54 vCPU-minutes."]}}